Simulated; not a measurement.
{"material": "amorphous SiO₂/largely crystalline HfO₂ with an oxide layer of 75% Mg and 25% Sr", "family": "dipole layers between amorphous silica and largely crystalline hafnia", "design": {"dopant": "Sr", "codopant": "Mg", "share": 75}, "added_cations_1e14_per_cm2": {"Mg": 5.44, "Sr": 1.81}, "method": "Learned potentials made this structure. NEP89 quenched the two films, and PET-MAD relaxed them, and then, with every mass set to 25 u, melted the middle of the stack at 5000 K, held it at 3200 K for 4.5 ps, cooled it to 1400 K in 9 ps and then to 100 K, and relaxed it. r²SCAN at 500 eV (PAW, Γ point, dipole correction) then relaxed it for up to 12 steps, towards 0.12 eV/Å. Atoms tagged 0 stayed where the potentials put them, and those tagged 2 moved as one body. The undoped stacks' and crystalline oxides' values were calculated beforehand in the DFT code, with the same PAW files. A threshold shift is the vacuum step of a blank, which is the same stack with a layer of HfO₂, less this stack's.", "check_against_measurements": "This method missed its check: for six elements, differences between mean shifts were 0.32 V off, where 0.25 was allowed and predicting no change gives 0.44. That supports a large change's direction, and not its size. The other quantities are unchecked. Measured with Sr alone, in other stacks: the most negative of five caps of unknown dose (Kirsch et al., Applied Physics Letters, 2008), whose shifts were 0.25 to 0.6 V in size (Sivasubramani et al., VLSI Symposium 2007).", "limits": "There is no silicon channel, gate metal or fixed charge, and the layer was put at the interface by hand. The potentials have no explicit long-range electrostatics. PET-MAD's energies favour large dipoles more than r²SCAN's do, so it probably exaggerates differences between layers. The slab's free faces can set its gap. The melt's height is fixed by an assumed volume for each oxide, which the added thickness mostly repeats.", "note": "This is one small glass. Its step scatters from glass to glass by 0.6 to 1.2 V, depending on the layer, so only the mean of many is a prediction. A state's shares are as the DFT code divides it among the atoms, and another division would give other shares.", "zero_of_the_shifts": "The blank only adds HfO₂ to HfO₂, which should shift nothing, yet its vacuum step lies 0.26 ± 0.05 V from that of the stack with no layer, for an unknown cause. So the zero of these shifts is unsure by about that much, and those from the blank were mostly more negative than the measured ones.", "threshold_shift_of_all_cells_V": {"mean": -0.595, "standard_error": 0.08, "cells": 128, "mean_from_the_stack_with_no_layer": -0.33}, "r2SCAN": {"vacuum_step_hafnia_less_silica_eV": 0.76, "slab_gap_eV": 3.379, "highest_filled_state_shares": {"O": 0.96, "Si": 0.0, "Hf": 0.04, "Mg": 0.0, "Sr": 0.0}, "lowest_empty_state_shares": {"O": 0.69, "Si": 0.22, "Hf": 0.02, "Mg": 0.03, "Sr": 0.04}, "threshold_shift_V": -2.463, "largest_force_left_eV_per_angstrom": 0.119, "dopants": {"Mg": {"effective_coordination_number": 4.16, "oxygen_bond_angstrom": 2.003, "share_of_its_oxygens_on_Si": 0.39, "share_of_its_oxygens_on_Hf": 0.7}, "Sr": {"effective_coordination_number": 6.01, "oxygen_bond_angstrom": 2.555, "share_of_its_oxygens_on_Si": 0.46, "share_of_its_oxygens_on_Hf": 0.62}}, "Si_O_Si_bridges": 43, "oxygens_on_one_Si": 10, "O_O_bonds": 0}, "structure_from_the_learned_potentials": {"cell_angstrom": [10.5, 10.5, 28.0], "elements": "O O O O O Si Si Si Si O Si Si O O O O O O O O Si Si O O Si Si O O O O Si O O Si Si O O Si O O Si Si Si Si O Si O O O O O O Si Si O O O Si O O O O O Si O O O O O Si O O Hf O Hf Hf Hf Hf O O O O O O O O O O O Hf O O O O O O O O O O O O O O Hf Hf Hf O O O O O Hf Hf Hf O O O O O Hf Hf Hf Hf Hf Hf O Hf O Hf Hf O O O O O Hf Hf O O Hf O O O O Mg Sr O O O O Mg O Mg Mg O O Sr Mg Mg", "tags": "0110100111100100111001010110001111000011111110111000011100000000001110012211112111212112212221211212122112122121212112121221222211221111212221121111111111111111", "positions_angstrom": [[1.5, 6.109, 8.447], [9.543, 2.161, 11.723], [1.997, 8.779, 16.484], [9.453, 1.032, 5.12], [10.426, 7.127, 12.62], [4.208, 8.184, 6.126], [9.647, 2.476, 5.915], [9.445, 6.361, 11.638], [2.301, 9.711, 15.136], [3.339, 9.448, 9.716], [7.289, 4.46, 9.379], [3.072, 6.487, 8.314], [7.533, 4.379, 7.817], [9.732, 4.814, 12.148], [8.498, 3.562, 5.502], [2.8, 2.696, 7.44], [2.327, 1.605, 9.768], [0.936, 3.621, 10.609], [5.392, 7.535, 11.891], [9.347, 2.106, 7.478], [7.524, 4.675, 6.23], [9.87, 3.606, 11.076], [7.769, 8.031, 7.559], [3.612, 3.602, 11.064], [6.704, 9.218, 7.589], [0.257, 7.065, 8.825], [7.899, 6.678, 12.005], [3.265, 4.152, 5.355], [8.193, 6.123, 5.846], [9.105, 8.671, 5.319], [2.212, 2.644, 11.018], [5.762, 2.379, 12.144], [9.1, 0.559, 9.635], [6.067, 0.807, 12.251], [9.963, 10.041, 5.632], [0.976, 9.902, 5.112], [5.645, 8.907, 6.404], [2.952, 1.328, 8.304], [5.099, 10.486, 11.181], [2.017, 1.979, 12.438], [6.416, 6.407, 11.409], [2.506, 8.242, 10.297], [9.071, 0.656, 11.245], [5.25, 3.577, 11.215], [9.762, 6.518, 10.012], [2.338, 2.895, 5.883], [10.157, 10.25, 11.955], [3.343, 6.852, 9.897], [6.786, 5.945, 9.86], [3.351, 7.867, 7.479], [0.69, 3.065, 5.751], [9.98, 10.101, 7.254], [4.397, 5.188, 5.993], [4.785, 10.098, 9.618], [5.936, 9.152, 9.032], [5.665, 4.987, 11.944], [5.934, 4.643, 5.79], [2.359, 10.478, 5.728], [3.961, 5.355, 7.562], [3.424, 9.337, 5.306], [2.252, 0.192, 7.36], [2.692, 1.472, 5.133], [4.458, 0.77, 8.568], [8.807, 7.499, 6.452], [10.143, 7.243, 7.315], [4.354, 6.725, 5.378], [1.03, 8.3, 9.6], [8.687, 3.913, 10.008], [6.057, 3.472, 9.814], [9.003, 0.622, 8.036], [7.481, 0.161, 7.606], [2.516, 8.357, 11.892], [3.937, 4.98, 22.459], [5.087, 3.229, 22.884], [6.982, 4.96, 18.659], [4.871, 1.325, 15.458], [9.137, 5.492, 16.74], [6.499, 7.502, 15.715], [10.336, 3.239, 22.888], [1.404, 10.301, 19.241], [1.358, 6.566, 19.24], [4.085, 10.364, 18.706], [2.644, 3.237, 22.834], [10.108, 8.515, 17.946], [5.407, 4.981, 21.07], [6.391, 6.916, 19.263], [4.67, 3.167, 15.008], [5.406, 8.482, 21.067], [10.333, 10.238, 22.882], [5.166, 8.616, 18.6], [7.891, 10.236, 22.833], [7.933, 8.486, 20.876], [5.408, 1.484, 21.065], [3.403, 8.755, 14.396], [2.642, 10.234, 22.83], [6.333, 1.065, 16.717], [2.072, 3.41, 19.162], [2.686, 1.489, 20.875], [2.964, 0.655, 15.413], [2.684, 8.488, 20.87], [5.0, 8.464, 16.585], [5.084, 10.233, 22.88], [5.081, 6.731, 22.882], [7.02, 5.625, 16.504], [3.265, 7.08, 15.902], [1.272, 10.239, 21.357], [5.708, 1.314, 18.538], [7.935, 4.985, 20.878], [10.332, 6.735, 22.884], [2.116, 6.311, 14.444], [7.89, 6.739, 22.833], [7.536, 8.316, 17.293], [6.525, 3.233, 21.358], [9.051, 9.011, 16.179], [1.275, 3.239, 21.359], [9.591, 7.075, 15.545], [8.448, 3.63, 17.312], [7.936, 1.488, 20.877], [6.534, 10.083, 19.232], [7.894, 3.236, 22.835], [3.011, 5.235, 18.736], [3.934, 8.482, 22.456], [9.185, 8.486, 22.461], [9.762, 2.249, 16.436], [6.521, 6.733, 21.358], [9.188, 4.985, 22.462], [2.64, 6.738, 22.826], [3.94, 1.482, 22.458], [0.062, 4.559, 15.774], [2.431, 1.499, 18.603], [6.523, 10.234, 21.358], [0.156, 8.488, 21.071], [4.049, 2.088, 17.506], [6.48, 3.078, 19.256], [2.875, 5.234, 16.729], [4.969, 4.929, 18.173], [9.188, 1.488, 22.462], [1.506, 8.45, 18.509], [0.158, 1.492, 21.071], [2.686, 4.983, 20.873], [1.27, 6.737, 21.355], [8.813, 6.01, 18.587], [4.9, 6.329, 14.982], [0.156, 4.987, 21.069], [5.464, 0.273, 13.646], [0.729, 8.824, 12.659], [3.451, 6.024, 12.564], [9.091, 0.432, 16.446], [0.94, 9.867, 14.283], [3.462, 7.4, 18.246], [7.62, 8.7, 14.722], [4.413, 9.088, 12.742], [1.039, 1.901, 17.238], [8.467, 7.919, 19.012], [5.08, 4.665, 16.18], [10.384, 2.239, 14.625], [7.575, 0.448, 11.841], [2.087, 3.284, 15.345], [0.472, 1.098, 13.268], [0.233, 6.055, 14.359]]}, "structure_after_r2SCAN": {"cell_angstrom": [10.5, 10.5, 28.0], "elements": "O O O O O Si Si Si Si O Si Si O O O O O O O O Si Si O O Si Si O O O O Si O O Si Si O O Si O O Si Si Si Si O Si O O O O O O Si Si O O O Si O O O O O Si O O O O O Si O O Hf O Hf Hf Hf Hf O O O O O O O O O O O Hf O O O O O O O O O O O O O O Hf Hf Hf O O O O O Hf Hf Hf O O O O O Hf Hf Hf Hf Hf Hf O Hf O Hf Hf O O O O O Hf Hf O O Hf O O O O Mg Sr O O O O Mg O Mg Mg O O Sr Mg Mg", "tags": "0110100111100100111001010110001111000011111110111000011100000000001110012211112111212112212221211212122112122121212112121221222211221111212221121111111111111111", "positions_angstrom": [[1.5, 6.109, 8.447], [9.529, 2.124, 11.716], [2.206, 8.676, 16.457], [9.453, 1.032, 5.12], [10.448, 7.061, 12.6], [4.208, 8.184, 6.126], [9.647, 2.476, 5.915], [9.446, 6.306, 11.637], [2.416, 9.561, 15.083], [3.324, 9.434, 9.677], [7.24, 4.448, 9.37], [3.072, 6.487, 8.314], [7.533, 4.379, 7.817], [9.717, 4.757, 12.128], [8.498, 3.562, 5.502], [2.8, 2.696, 7.44], [2.317, 1.586, 9.761], [0.872, 3.576, 10.529], [5.423, 7.546, 11.82], [9.347, 2.106, 7.478], [7.524, 4.675, 6.23], [9.825, 3.558, 11.053], [7.769, 8.031, 7.559], [3.556, 3.601, 11.044], [6.704, 9.218, 7.589], [0.251, 7.049, 8.835], [7.897, 6.618, 11.984], [3.265, 4.152, 5.355], [8.193, 6.123, 5.846], [9.105, 8.671, 5.319], [2.161, 2.641, 10.999], [5.743, 2.377, 12.064], [9.153, 0.532, 9.623], [6.071, 0.813, 12.197], [9.963, 10.041, 5.632], [0.976, 9.902, 5.112], [5.645, 8.907, 6.404], [2.952, 1.328, 8.304], [5.088, 10.481, 11.149], [1.945, 1.999, 12.425], [6.417, 6.392, 11.366], [2.512, 8.232, 10.299], [9.087, 0.623, 11.242], [5.193, 3.58, 11.165], [9.753, 6.475, 10.001], [2.338, 2.895, 5.883], [10.148, 10.201, 11.972], [3.354, 6.85, 9.884], [6.778, 5.953, 9.814], [3.351, 7.867, 7.479], [0.69, 3.065, 5.751], [9.98, 10.101, 7.254], [4.397, 5.188, 5.993], [4.769, 10.082, 9.606], [5.927, 9.141, 9.017], [5.646, 4.982, 11.879], [5.934, 4.643, 5.79], [2.359, 10.478, 5.728], [3.961, 5.355, 7.562], [3.424, 9.337, 5.306], [2.252, 0.192, 7.36], [2.692, 1.472, 5.133], [4.458, 0.77, 8.568], [8.807, 7.499, 6.452], [10.143, 7.243, 7.315], [4.354, 6.725, 5.378], [1.023, 8.278, 9.612], [8.606, 3.86, 10.022], [5.965, 3.494, 9.739], [9.003, 0.622, 8.036], [7.481, 0.161, 7.606], [2.527, 8.356, 11.881], [4.059, 4.671, 22.371], [5.208, 2.92, 22.796], [7.029, 4.684, 18.61], [4.953, 1.208, 15.46], [9.2, 5.181, 16.703], [6.749, 7.204, 15.572], [10.458, 2.929, 22.8], [1.473, 9.996, 19.148], [1.49, 6.259, 19.153], [4.202, 10.064, 18.616], [2.766, 2.927, 22.747], [10.309, 8.056, 17.685], [5.529, 4.671, 20.982], [6.474, 6.634, 19.18], [4.754, 3.02, 14.963], [5.528, 8.173, 20.98], [10.455, 9.928, 22.795], [5.321, 8.315, 18.518], [8.013, 9.927, 22.745], [8.055, 8.177, 20.788], [5.53, 1.174, 20.977], [3.548, 8.634, 14.346], [2.764, 9.924, 22.742], [6.473, 0.888, 16.64], [2.183, 3.099, 19.048], [2.808, 1.179, 20.788], [3.04, 0.536, 15.24], [2.806, 8.178, 20.783], [5.22, 8.121, 16.516], [5.206, 9.923, 22.792], [5.203, 6.421, 22.795], [7.033, 5.299, 16.521], [3.449, 6.949, 15.896], [1.394, 9.929, 21.27], [5.84, 1.023, 18.47], [8.057, 4.675, 20.79], [10.454, 6.426, 22.796], [2.114, 6.366, 14.474], [8.012, 6.43, 22.746], [7.682, 8.054, 17.221], [6.647, 2.923, 21.27], [9.136, 8.778, 16.083], [1.397, 2.93, 21.272], [9.119, 6.681, 15.298], [8.594, 3.338, 17.252], [8.058, 1.179, 20.789], [6.655, 9.789, 19.137], [8.016, 2.927, 22.747], [3.066, 4.917, 18.645], [4.056, 8.172, 22.368], [9.307, 8.176, 22.373], [9.836, 1.904, 16.509], [6.643, 6.423, 21.271], [9.31, 4.676, 22.374], [2.762, 6.428, 22.738], [4.062, 1.173, 22.371], [0.292, 4.544, 15.778], [2.553, 1.164, 18.542], [6.645, 9.924, 21.27], [0.278, 8.178, 20.983], [4.159, 1.774, 17.425], [6.604, 2.774, 19.163], [3.086, 5.034, 16.597], [5.014, 4.619, 18.19], [9.31, 1.178, 22.374], [1.655, 8.155, 18.434], [0.28, 1.182, 20.984], [2.807, 4.673, 20.786], [1.392, 6.427, 21.267], [8.89, 5.733, 18.531], [5.025, 6.171, 14.833], [0.278, 4.677, 20.981], [5.539, 0.238, 13.592], [0.743, 8.752, 12.629], [3.499, 6.077, 12.667], [9.17, 0.116, 16.603], [1.0, 9.688, 14.292], [3.556, 7.168, 18.128], [7.655, 8.683, 14.679], [4.561, 9.071, 12.766], [1.178, 1.598, 17.162], [8.628, 7.632, 18.912], [5.133, 4.51, 16.149], [10.348, 2.063, 14.676], [7.561, 0.439, 11.74], [2.142, 3.105, 15.322], [0.512, 0.982, 13.315], [0.244, 5.986, 14.382]]}, "run_times": ["melt and quench of 2 cells with the learned potential PET-MAD, 64 runs (160 atoms): 2,382 to 5,599 s each on 4 vCPUs (AMD EPYC, Intel Xeon).", "r²SCAN relaxation, 128 runs (160 atoms): 110 to 929 s each on 16 vCPUs (AMD EPYC, Intel Xeon).", "HSE06 single point, 4 runs (160 atoms): 426 to 671 s each on 16 vCPUs (AMD EPYC)."]}